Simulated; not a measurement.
{"formula": "Rb3NaV2Br9", "space_group": "C2/m", "property": "effective masses", "method": {"name": "r²SCAN+U+rVV10 without spin–orbit coupling or phonons, as the bare bands' conductivity masses, averaged over each edge's carriers at 300 K", "program": "The DFT code and BoltzTraP2 26.3.1", "known_error": "Our tests don't cover masses that fail their checks, or that are from a gap under 0.1 eV."}, "notes": ["Values are capped at 50 mₑ. A heavier mass is only rough, and the interpolation's noise can make it far too light.", "These masses can depend strongly on the U, and with the same U two codes differed by a quarter in one of our tests. Real carriers in such a crystal may hop as small polarons, which are left out.", "The remaining notes are on the crystal's structure and ground state.", "In our tests on five chlorides and bromides, the gap in r²SCAN with a U was up to 1.5 eV too narrow.", "r²SCAN+U+rVV10 can choose the wrong magnetic order, or give one to a crystal that really has none.", "With a U, an order of the d orbitals can distort a crystal far more than it really does."], "caution": "Some of these results are doubtful; see the notes after them.", "values": {"electron_mass_mₑ": null, "hole_mass_mₑ": null}, "structure": {"cell": {"a": 12.93, "b": 7.538, "c": 9.259, "beta": 90.49}, "sites": [["Rb", "2a", 0, 0, 0], ["Rb", "4i", 0.3325, 0, 0.342], ["Na", "2c", 0, 0, 0.5], ["V", "4i", 0.3349, 0, 0.8352], ["Br", "2b", 0, 0.5, 0], ["Br", "4e", 0.25, 0.25, 0], ["Br", "4i", 0.1729, 0, 0.6822], ["Br", "8j", 0.0863, 0.2589, 0.3203]], "relaxed_in": "r²SCAN+U+rVV10 (U = 1 eV on V)", "starting_structure": "a calculated one from the Alexandria database"}, "ground_state": {"method": "r²SCAN+U+rVV10", "program": "dft", "energy_above_hull_meV_per_atom": 47, "magnetic_order": "antiferromagnetic", "kind_of_order_is_decided_in_this_method": false}, "notes_on_the_results": {"notes": ["Carrier masses, by BoltzTraP2 on the DFT code's bands in r²SCAN+U+rVV10 without spin–orbit coupling, whose gap is 0.09 eV. They are averaged over the carriers in all of a band edge's valleys at 300 K, with one relaxation time. The figures in these notes are only a guide, and aren't given as values.", "Electrons: 3.48 mₑ at 19° from [101], 30.8 along b and 410 along [10−1], with a harmonic mean of 9.31. Their density-of-states mass, with all bands and valleys, is 7.16 mₑ. At the edge's own wavevector, the next band of its spin lies 1.92 eV higher. Among the states within 0.1 eV of the edge, that vertical distance falls to about 1.84 eV.", "Holes: 2.37 mₑ at 16° from [101], 17.9 along b and 30.3 at 3° from [10−1], with a harmonic mean of 5.86. Their density-of-states mass, with all bands and valleys, is 5.26 mₑ. At the edge's own wavevector, the next band of its spin lies 0.60 eV lower. Among the states within 0.1 eV of the edge, that vertical distance falls to about 0.42 eV.", "The magnetic cell is twice as large as the crystal's primitive cell. That folds the bands, so the next band can be the same one, brought from another wavevector.", "With a gap under 0.1 eV the masses are unsure, since a slight error in the levels could close it, or change a light mass greatly.", "The remaining notes are on the crystal's structure and ground state.", "The crystal's relaxation began in space group P-3m1 with 15 atoms in the primitive cell, and didn't keep that symmetry.", "The magnetic order is undecided, since a last start reached a state below the one that is given, and no other orders were tried there.", "Relaxed from bonds that are long and short in turn from ion to ion, which the starting structure's symmetry forbids, the crystal reaches a state with parallel spins that lies 3.8 meV per V below the state that is given. That shifts atoms by up to 0.42 Å, and the gain includes any tilts or other moves that come with it. So it would distort, and the values are the undistorted crystal's."]}, "run_times": {"this_property": ["r²SCAN+U+rVV10 single point with band energies, 5 runs (30 atoms, 144 k-points, spin-polarised): from 1.8 min (bands at 23 k-points) to 6.6 min (bands at 320 k-points) on 16 vCPUs (Intel Xeon), summing to 21 min.", "BoltzTraP2, band interpolation and Boltzmann transport (30 atoms, 4 bands, 186 irreducible k-points): 2 s on 4 vCPUs (Intel Xeon).", "Together these used 5.6 vCPU-hours."]}}